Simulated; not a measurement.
{"formula": "Rb2K3US6", "space_group": "C2/m", "property": "electric field gradients and quadrupole couplings", "method": {"name": "r²SCAN+rVV10", "program": "dft", "known_error": "In our tests on 74 crystals, none a known magnet or with a U, 83 quadrupole couplings lay typically 10% from the measured ones, but small ones can be far off, and in four salts with nearly degenerate d orbitals Fe's Mössbauer splittings were mostly 1.6 to 3 times too large."}, "notes": ["The gradients are for atoms at rest. Vzz is the tensor's principal value of largest size. A coupling is the size of eQVzz/h, for the isotope's tabulated quadrupole moment Q (Stone, IAEA, INDC(NDS)-0833, 2021). A site's number counts its element's sites in the structure's order.", "Spin–orbit coupling is left out, which can move the gradients at and beside U. In our tests it moved some heavy elements' by next to nothing, and Bi's in Bi₂Se₃ by over half.", "The gradients are those of the magnetic state, whose order, uneven filling of the orbitals or slight distortion can give a site a gradient or an asymmetry that the structure's symmetry forbids. Where it makes a site's atoms differ, the largest is given. An NQR line leaves out the hyperfine field of that order, which would split it.", "The remaining notes are on the crystal's structure and ground state.", "r²SCAN+rVV10 can give a metal moments that are too large, or that the real one lacks, and can choose the wrong order."], "caution": "Some of these results are doubtful; see the notes after them.", "values": {"sites": {"Rb": {"Vzz_1e21_V_per_m2": 4.97, "asymmetry": 0.19, "isotope": "87Rb", "quadrupole_coupling_size_MHz": 16.0, "highest_NQR_line_MHz": 8.06}, "K1": {"Vzz_1e21_V_per_m2": 3.77, "asymmetry": 0.91, "Vzz_axis": "at 88° to its shortest bond (to S)", "isotope": "39K", "quadrupole_coupling_size_MHz": 5.5, "highest_NQR_line_MHz": 3.11}, "K2": {"Vzz_1e21_V_per_m2": -1.29, "asymmetry": 0.86, "Vzz_axis": "at 16° to its shortest bond (to S)", "isotope": "39K", "quadrupole_coupling_size_MHz": 1.88, "highest_NQR_line_MHz": 1.05}, "U": {"Vzz_1e21_V_per_m2": null}, "S1": {"Vzz_1e21_V_per_m2": 4.51, "asymmetry": 0.12, "isotope": "33S", "quadrupole_coupling_size_MHz": 7.57, "highest_NQR_line_MHz": 3.79}, "S2": {"Vzz_1e21_V_per_m2": 2.46, "asymmetry": 0.87, "isotope": "33S", "quadrupole_coupling_size_MHz": 4.13, "highest_NQR_line_MHz": 2.31}}}, "structure": {"cell": {"a": 7.916, "b": 13.445, "c": 7.36, "beta": 111.62}, "sites": [["Rb", "4g", 0, 0.1642, 0], ["K", "2c", 0, 0, 0.5], ["K", "4h", 0, 0.3191, 0.5], ["U", "2b", 0, 0.5, 0], ["S", "4i", 0.3148, 0, 0.2194], ["S", "8j", 0.2071, 0.3645, 0.2177]], "relaxed_in": "r²SCAN+rVV10", "starting_structure": "a calculated one from the Alexandria database"}, "ground_state": {"method": "r²SCAN+rVV10", "program": "dft", "energy_above_hull_meV_per_atom": 87, "magnetic_order": "ferromagnetic"}, "notes_on_the_results": {"notes": ["In 10²¹ V/m², Vzz comes out as −3.27 (asymmetry 0.19) at U. That isn't given as a value, since the f shell may be partly filled, and this calculation can't be relied on for which of its orbitals are filled.", "At Rb, S1 and S2, a coarser mesh of k-points may change the gradient by up to a quarter, or by 0.04 × 10²¹ V/m² where it is small.", "Where the asymmetry is near 1, Vzz's sign and axis say little.", "The remaining notes are on the crystal's structure and ground state.", "The ground state's Fermi level lies about 0.2 eV below a gap of about 1.1 eV, with 1 hole between them for every 12 atoms."]}, "run_times": {"this_property": ["r²SCAN+rVV10 single point with electric field gradients, 2 runs (12 atoms, spin-polarised): 39 s (270 k-points) and 2.2 min (576 k-points) on 16 vCPUs."]}}